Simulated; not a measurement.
{"formula": "Mg3ZnO4", "space_group": "Pm-3m", "property": "point defect", "of": {"defect": "Al on Mg's site"}, "method": {"name": "r²SCAN supercell at one k-point, searched from several starting structures in PBEsol, corrected for its size, and set against HSE06's band edges", "program": "VASP 6.6.1, with our DFT code for the band edges and the permittivity, and pydefect 0.10.1 for the correction", "known_error": "Twenty donors' levels were 0.15 eV from measured ones on average, but the seven deeper than 0.1 eV were 0.4 off and the worst 1.4; formation energies were 0.5 eV off for Schottky and Frenkel pairs, nearly all in halides, and a like calculation of neutral oxygen vacancies was 0.8 eV off."}, "notes": ["Charges from +1 to −1 were calculated, in a supercell of 96 atoms whose images lie 10.3 Å apart. There, at one mean-value k-point, away from Γ, VASP relaxed nine defect structures with PBEsol, and then, with r²SCAN, the best at each charge that the defect held. A relaxation stops, often at its first step in the second functional, once it is predicted to gain under 4 meV more in the first or 8 meV in the second, and that gain is counted. One that runs out of steps may have up to 50 meV left. The size correction (after Kumagai and Oba) uses a static permittivity of 12.3.", "The remaining notes are on the crystal's structure and ground state.", "The gap in r²SCAN is typically 20 to 30% too narrow, by our tests."], "caution": "Some of these results are doubtful; see the notes after them.", "structure": {"cell": {"a": 4.223}, "sites": [["Mg", "3c", 0, 0.5, 0.5], ["Zn", "1a", 0, 0, 0], ["O", "1b", 0.5, 0.5, 0.5], ["O", "3d", 0.5, 0, 0]], "relaxed_in": "r²SCAN", "starting_structure": "a calculated one from the Materials Project"}, "values": {"host_band_gap_eV": 4.2, "stable_charges": [1, 0], "transition_levels": [{"charges": "+1/0", "above_valence_band_eV": 4.17, "below_conduction_band_eV": 0.03, "kind": "shallow donor"}], "formation_energy_with_fermi_level_at_valence_band_top_eV": {"+1": -1.72, "0": 2.46}, "formation_energy_with_fermi_level_in_mid_gap_eV": 0.38, "growth_for_these_energies": {"favours_the_defect": "most", "chemical_potentials_from_elements_at_0_K_eV": {"Al": -3.59, "Mg": -2.67}, "in_equilibrium_with": ["the phases into which the crystal would decompose, in its place", "elemental Zn", "solid MgO from the Materials Project", "solid ZnO from the Materials Project", "solid ZnAl₂O₄ from the Materials Project"]}}, "ground_state": {"method": "r²SCAN", "program": "our DFT code", "energy_above_hull_meV_per_atom": 22, "magnetic_order": "none"}, "notes_on_the_results": {"notes": ["Aligned by the mean electrostatic potential, HSE06's valence-band top lies 0.97 eV below r²SCAN's, and its conduction-band bottom 0.21 eV above r²SCAN's, whose gap is 3.02 eV with the supercell's settings. Unless it is said below, a deep level stays put while those edges move, so its depth changes by that edge's shift.", "The level (+1/0) is shallow: no deeper state of its electron was found by a search that began in PBEsol, and a hydrogen-like model with a calculated band mass of 0.3 free-electron masses binds it by roughly 0.027 eV.", "At a charge of +1, it has 6 O at 1.98 Å, where Mg had 6 O at 2.11 Å.", "These energies put the crystal 22 meV per atom above its competing phases of other formulas, which is within the functional's error, so it is taken as level with them, which narrows the chemical potentials' range or fixes them.", "At a charge of −1 the extra electrons spread widely from each of the search's usual starting structures that settled in PBEsol, whose conduction band lies too low. So three distorted starting structures were relaxed again at a k-point where that band lies 1.09 eV higher. None gave a settled structure with those electrons localised in the gap. A DX centre isn't ruled out.", "O₂ is taken as no richer than at 1000 K and 1 bar, and all else is at 0 K. With the Fermi level less than 1.72 eV above the valence-band top its energy is below zero, so it would form until it had pushed the Fermi level back.", "Only the nearest neighbours are listed, so longer bonds may be left out. HSE06 often makes so wide a gap too narrow, by a few tenths of an eV or, in the widest, by over 2 eV, so levels may lie further from one edge or both than is given, and one just inside the true gap may be missed. The edges' error also passes into the formation energies of charged states, and of those with a shallow or localised carrier."]}, "run_times": {"this_property": ["Our DFT code, r²SCAN single point (8 atoms, 128 k-points): 4 s on 4 vCPUs (AMD EPYC).", "Our DFT code, HSE06 single point with band energies (8 atoms, 5×5×5 k-mesh, bands at 1 k-point): 11 s on 16 vCPUs (AMD EPYC).", "Our DFT code, r²SCAN single point with band energies (8 atoms, 256 k-points, bands at 4 k-points): 3 s on 4 vCPUs (Intel Xeon 6975P-C).", "Our DFT code, r²SCAN DFPT Γ-point phonons, permittivity and Born charges with their ground state (8 atoms, 128 k-points, further k-points of its own for the field's response): 25 s on 4 vCPUs (Intel Xeon 6975P-C).", "pydefect, finite-size charge corrections, 8 runs: 2 to 4 s each on 4 vCPUs (Intel Xeon), summing to 25 s.", "Its runs, timed or not, include those on the perfect crystal, and any on an element, but not those behind its hull of competing phases."]}}